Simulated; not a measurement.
{"formula": "IrNb9S20", "space_group": "P-1", "property": "Bader charges", "method": {"name": "r²SCAN+rVV10, with Bader's analysis of the density", "program": "our DFT code", "known_error": "In our tests on over 100 crystals, our DFT code's and VASP's mean charges of an element differed by 0.01 e in the median, and by about 0.3 e at most, in perchlorates, where our DFT code's match a calculation with all the electrons."}, "notes": ["Sites are numbered by element in the order of the structure's list, and are given only where an element's atoms differ by 0.05 e or more.", "A Bader charge is not an oxidation state: in a salt it's usually smaller, and in an alloy it also counts how the atoms share the space.", "Our own script averages the atoms' charges, and gives any maximum of the density on a bond between two like atoms of a non-metal or metalloid to those atoms.", "Electrons between the atoms, as in an electride, count as an atom's unless the density has a maximum there.", "The values leave out spin–orbit coupling."], "caution": "The crystal's structure or ground state is in some doubt; see the notes after the results.", "structure": {"cell": {"a": 6.789, "b": 9.057, "c": 10.656, "alpha": 76.78, "beta": 81.26, "gamma": 67.94}, "sites": [["Ir", "1a", 0, 0, 0], ["Nb", "1d", 0.5, 0, 0], ["Nb", "2i", 0.1024, 0.1802, 0.1782], ["Nb", "2i", 0.1919, 0.4101, 0.4133], ["Nb", "2i", 0.292, 0.6018, 0.6054], ["Nb", "2i", 0.428, 0.7893, 0.7776], ["S", "2i", 0.0455, 0.526, 0.7684], ["S", "2i", 0.0466, 0.6941, 0.4275], ["S", "2i", 0.1477, 0.8869, 0.6312], ["S", "2i", 0.162, 0.7233, 0.9699], ["S", "2i", 0.2492, 0.9013, 0.1665], ["S", "2i", 0.2495, 0.0735, 0.8339], ["S", "2i", 0.3359, 0.1147, 0.3706], ["S", "2i", 0.3467, 0.2861, 0.0337], ["S", "2i", 0.4421, 0.4926, 0.2321], ["S", "2i", 0.4531, 0.3142, 0.5724]], "relaxed_in": "r²SCAN+rVV10", "starting_structure": "a calculated one from the Materials Project"}, "values": {"mean_charges_e": {"Ir": 0.51, "Nb": 1.82, "S": -0.85}, "charges_of_unlike_sites_e": {"Nb1": 1.83, "Nb2": 1.86, "Nb3": 1.74, "Nb4": 1.83, "Nb5": 1.86, "S1": -0.92, "S2": -0.88, "S3": -0.89, "S4": -0.69, "S5": -0.69, "S6": -0.76, "S7": -0.9, "S8": -0.89, "S9": -0.9, "S10": -0.94}, "mean_basin_volumes_Å3": {"Ir": 15.3, "Nb": 12.2, "S": 23.2}}, "ground_state": {"method": "r²SCAN+rVV10", "program": "our DFT code", "energy_above_hull_meV_per_atom": 52, "magnetic_order": "none", "kind_of_order_is_decided_in_this_method": false}, "notes_on_the_results": {"notes": ["The remaining notes are on the crystal's structure and ground state.", "The magnetic order is undecided, since the lowest states are too close to rank with confidence."]}, "run_times": {"this_property": ["Our DFT code, r²SCAN+rVV10 single point with Bader charges (30 atoms, 420 k-points): 2.6 min on 16 vCPUs (AMD EPYC)."]}}